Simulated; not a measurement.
{"formula": "BaNiZn2Ga", "space_group": "P4/mmm", "property": "Bader charges", "method": {"name": "r²SCAN, with Bader's analysis of the density", "program": "our DFT code", "known_error": "In our tests on over 100 crystals, our DFT code's and VASP's mean charges of an element differed by 0.01 e in the median, and by about 0.3 e at most, in perchlorates, where our DFT code's match a calculation with all the electrons."}, "notes": ["A Bader charge is not an oxidation state: in a salt it's usually smaller, and in an alloy it also counts how the atoms share the space.", "Our own script averages the atoms' charges, and gives any maximum of the density on a bond between two like atoms of a non-metal or metalloid to those atoms.", "Electrons between the atoms, as in an electride, count as an atom's unless the density has a maximum there."], "caution": "The crystal's structure or ground state is in some doubt; see the notes after the results.", "values": {"mean_charges_e": {"Ba": 1.09, "Ni": -0.66, "Zn": -0.12, "Ga": -0.18}, "mean_basin_volumes_Å3": {"Ba": 26.5, "Ni": 16.1, "Zn": 20.1, "Ga": 21.9}}, "structure": {"cell": {"a": 4.758, "c": 4.625}, "sites": [["Ba", "1a", 0, 0, 0], ["Ni", "1d", 0.5, 0.5, 0.5], ["Zn", "2e", 0, 0.5, 0.5], ["Ga", "1c", 0.5, 0.5, 0]], "relaxed_in": "r²SCAN", "starting_structure": "a calculated one from the Alexandria database"}, "ground_state": {"method": "r²SCAN", "program": "our DFT code", "energy_above_hull_meV_per_atom": 75, "magnetic_order": "ferromagnetic"}, "notes_on_the_results": {"notes": ["The remaining notes are on the crystal's structure and ground state.", "DFT often gives a metal weak moments that the real one lacks, so this one's may not be real."]}, "run_times": {"this_property": ["Our DFT code, r²SCAN single point with Bader charges (5 atoms, 864 k-points, spin-polarised): 2.5 min on 4 vCPUs (Intel Xeon)."]}}